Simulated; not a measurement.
{"formula": "KEuCr2O8", "space_group": "C2/m", "property": "electric field gradients and quadrupole couplings", "method": {"name": "r²SCAN", "program": "dft", "known_error": "In our tests on 74 crystals, none a known magnet or with a U, 83 quadrupole couplings lay typically 10% from the measured ones, but small ones can be far off, and in four salts with nearly degenerate d orbitals Fe's Mössbauer splittings were mostly 1.6 to 3 times too large."}, "notes": ["The gradients are for atoms at rest. Vzz is the tensor's principal value of largest size. A coupling is the size of eQVzz/h, for the isotope's tabulated quadrupole moment Q (Stone, IAEA, INDC(NDS)-0833, 2021). A site's number counts its element's sites in the structure's order.", "Spin–orbit coupling is left out, which can move the gradients at and beside Eu. In our tests it moved some heavy elements' by next to nothing, and Bi's in Bi₂Se₃ by over half.", "The gradients are those of the magnetic state, whose order, uneven filling of the orbitals or slight distortion can give a site a gradient or an asymmetry that the structure's symmetry forbids. Where it makes a site's atoms differ, the largest is given. An NQR line leaves out the hyperfine field of that order, which would split it.", "The remaining notes are on the crystal's structure and ground state.", "r²SCAN puts Eu's filled 4f levels too high, which narrows the gap of a compound of divalent Eu or closes it, and its volume can be 5% too small. It also binds trivalent Eu too weakly, by about 0.6 eV for each Eu atom beyond its usual error, in our test against measurement.", "Beside the open 4f shell of trivalent Ce, Eu or Yb, the gap in r²SCAN usually opens at the 4f levels, and was 4 to 8 times too narrow in our tests on five oxides.", "r²SCAN can choose the wrong magnetic order, or give one to a crystal that really has none."], "caution": "Some of these results are doubtful; see the notes after them.", "structure": {"cell": {"a": 8.933, "b": 5.834, "c": 8.062, "beta": 92.2}, "sites": [["K", "2a", 0, 0, 0], ["Eu", "2c", 0, 0, 0.5], ["Cr", "4i", 0.3776, 0, 0.7267], ["O", "4i", 0.2509, 0, 0.5732], ["O", "4i", 0.3012, 0, 0.9023], ["O", "8j", 0.0181, 0.2659, 0.2893]], "relaxed_in": "r²SCAN", "starting_structure": "a guess, made by putting other elements into another crystal's structure, and relaxing or resizing it with learned potentials"}, "values": {"sites": {"K": {"Vzz_1e21_V_per_m2": -1.83, "asymmetry": 0.19, "Vzz_axis": "at 41° to its shortest bond (to O)", "isotope": "39K", "quadrupole_coupling_size_MHz": 2.67, "highest_NQR_line_MHz": 1.34}, "Eu": {"Vzz_1e21_V_per_m2": null}, "Cr": {"Vzz_1e21_V_per_m2": 1.1, "asymmetry": 0.83, "isotope": "53Cr", "quadrupole_coupling_size_MHz": 3.99, "highest_NQR_line_MHz": 2.21}, "O1": {"Vzz_1e21_V_per_m2": 3.32, "asymmetry": 0.53, "isotope": "17O", "quadrupole_coupling_size_MHz": 2.05, "highest_NQR_line_MHz": 0.587}, "O2": {"Vzz_1e21_V_per_m2": 1.94, "asymmetry": 0.13, "isotope": "17O", "quadrupole_coupling_size_MHz": 1.2, "highest_NQR_line_MHz": 0.359}, "O3": {"Vzz_1e21_V_per_m2": 3.92, "asymmetry": 0.4, "isotope": "17O", "quadrupole_coupling_size_MHz": 2.43, "highest_NQR_line_MHz": 0.707}}}, "ground_state": {"method": "r²SCAN", "program": "dft", "energy_above_hull_meV_per_atom": 1, "magnetic_order": "ferromagnetic", "kind_of_order_is_decided_in_this_method": false}, "notes_on_the_results": {"notes": ["In 10²¹ V/m², Vzz comes out as −10.4 (asymmetry 0.10) at Eu. That isn't given as a value, since the f shell isn't half full, and this calculation can't be relied on for which of its orbitals are filled.", "Where the asymmetry is near 1, Vzz's sign and axis say little.", "The remaining notes are on the crystal's structure and ground state.", "The crystal's relaxation began in space group P-3 with 12 atoms in the primitive cell, and didn't keep that symmetry.", "Its Eu has a moment of about 6 μB, which marks it as trivalent, or nearly so. The real trivalent ion has no moment in its ground state, since its orbital moment, which is left out here, cancels its spin. r²SCAN also puts its one empty majority-spin 4f level at or just above the Fermi level, which closes any real gap or makes it far too narrow.", "The magnetic order is undecided, since an order that lay near or below parallel spins in rougher runs has no final run on this structure."]}, "run_times": {"this_property": ["r²SCAN single point with electric field gradients (24 atoms, 96 k-points, spin-polarised): 3.0 min on 16 vCPUs (Intel Xeon)."]}}